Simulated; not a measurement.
{"kind": "the pinning of a ferroelectric domain wall by a point defect", "material": "AlN", "phase": "wurtzite (P6₃mc), whose non-polar parent has flat hexagonal layers. That phase is assumed, and needn't be the stable one, nor switch in practice", "condition": "on its own relaxed lattice", "wall": "180° wall on (21-30), an IDB* with a kink every 2½ cells, whose step moves those kinks", "defect": "Ca in place of Al, with a charge of −1", "site": "at (0.333, 0.667, 0) of the non-polar parent's cell", "method": "Plane-wave PAW DFT at 0 K, with no applied field and no zero-point energy, in our DFT code, whose builds are named with the runs below. The main method is r²SCAN+rVV10, on whose forces the structures were relaxed. The periodic cell has 216 sites and two walls, and is 27 Å long. Its vectors are held at the clean cell's, midway through a step. The defect repeats every 8.2 Å along the wall, one to 82 Å², and every energy is for that area. A uniform background balances its charge, with no correction. Its images make a charged sheet, whose field can attract a wall that is more polarisable than a domain. One wall was put at 8 places, 1.0 Å apart. At each, the defect began on its own site, wherever the switching had carried that, and its diffusion wasn't searched. Deep in a domain the defect lies 8.5 Å or more from either wall. Each time DFT relaxed it, the learned potential PET-MAD then relaxed 11 shaken copies, and DFT tried the lowest other forms that it found, and those from the wall's other places, if any. A wall's stated distance leaves out any slide or lean of under a fifth of a step. At its lowest place, the host's moves and any empty site count from a clean cell whose wall lies only about there, which can shift them by 0.1 Å or more. A climbing elastic band joins each place to the next. It began on the clean wall's path, and on another too where PET-MAD found a lower one from other orders of the moving rows. The values in r²SCAN, PBEsol, LDA and HSE06 are single points on the main method's structures, stretched to each one's own lattice, which tend to agree better than separate relaxations would. Our DFT code's energies are on a shifted 2×2×1 k-mesh, at a cutoff of 540 eV (510 in HSE06). Its search for lower electronic states was on for each of those points, which were closed shells, without spin.", "numerical_checks": "For 55 cases in AlN, GaN and ZnO, a cell of 1.5 or 2 times the area, with longer columns, changed 54 bindings by 0.012 eV on average (7% of their mean size, and 0.15 eV at most, though some under 0.04 eV rose by half or more), and one by 0.22 eV, or 46% (GaN's N vacancy with a charge of +3, which took another form in the wider cell). But the barrier through the defect, less the clean wall's, fell in 46 of the 47 that have one, on average by about 100% of its mean size, and in nine enough to change its sign. For three defects in PbTiO₃, at 2.25 times the area, those two changes were 27% and 87%. For six at HfO₂'s Pbca wall, at twice the area, they were 7% and 104%, and for a charged vacancy the second changed sign. At another of HfO₂'s (010) walls three bindings fell by 8 to 38%, most for a charged vacancy that had held the wall partway through a step. So barriers, and such bindings, hold only for the cell that is named. Other walls of fluorites, and the niobates, hadn't been compared so. In 16 cases VASP's bindings on the same structures differed by 4% on average. Three times as many shaken copies changed none of 15 defects in AlN, HfO₂ and PbTiO₃ by over 1 meV, but shakes can miss a lower form altogether. Only fluorites can have had such starts, and the method says if they did. ", "series": ["The 180° wall on (21-30), an IDB* with a kink every 2½ cells, whose step moves those kinks, in AlN, on its own relaxed lattice, with a defect at (0.333, 0.667, 0) of the non-polar parent's cell, in a supercell of 216 sites, changing the defect", "The 180° wall on (21-30), an IDB* with a kink every 2½ cells, whose step moves those kinks, in AlN, with Ca in place of Al, with a charge of −1, at (0.333, 0.667, 0) of the non-polar parent's cell, changing the cell's width"], "lab_check": "No measured barrier or binding energy was found, nor any directly measured wall energy, so those are unchecked. The main method met five of six marks on walls' structure and gap, which were set beforehand. At GaN's (10-10) wall one domain's Ga layers lie 7.5 pm along c from the other's N layers, against a measured 8 ± 1 (7% less), and the wall expands by 4.7 pm, against 0 ± 4, which is the miss (1.7% of the planes' spacing; Labat et al., doi:10.1021/acsnano.5b03857). That plane is lower than (11-20), as is seen. The gap there is unchanged within 0.4%, where luminescence suggests a fall of 0.55% (arXiv:1607.04036). That met its mark only barely, so small changes of a gap shouldn't be trusted. In GaN with 31% Sc, the steps between facing columns are 2% larger for the metals, and 15% smaller for N, than those imaged in a film that its authors modelled at that share (arXiv:2312.08645).", "frame": "The wall lies in the xy plane, with the domain A above it and B below, and a step moves it upwards, so that B grows. From the non-polar parent, A's cations are shifted against its anions towards +x, and B's towards −x, and at a 90° wall both towards +z as well. A row is a line of atoms along x.", "meanings": "The binding energy is how far the lowest of the wall's places lies below the defect deep in the domain that it prefers. It's about zero or negative for a defect that repels the wall. The highest climb is the largest rise from any place to a later one as the wall passes, where steps beyond those calculated are taken to have the clean barrier.", "binding_energy_eV": {"r²SCAN+rVV10": 0.132, "r²SCAN": 0.121, "PBEsol": 0.145, "LDA": 0.152, "HSE06": 0.134}, "energy_deep_in_B_less_that_deep_in_A_eV": {"r²SCAN+rVV10": 0.0, "r²SCAN": 0.0, "PBEsol": 0.0, "LDA": 0.0, "HSE06": 0.0}, "clean_wall's_barrier_eV": {"r²SCAN+rVV10": 1.025, "r²SCAN": 1.027, "PBEsol": 0.94, "LDA": 0.976, "HSE06": 1.011}, "barrier_of_the_step_through_the_defect_upwards_and_downwards_eV": {"r²SCAN+rVV10": [0.807, 0.842], "r²SCAN": [0.821, 0.856], "PBEsol": [0.74, 0.773], "LDA": [0.755, 0.789], "HSE06": [0.813, 0.849]}, "highest_climb_to_pass_the_defect_upwards_and_downwards_eV": {"r²SCAN+rVV10": [1.334, 1.298], "r²SCAN": [1.338, 1.3], "PBEsol": [1.226, 1.199], "LDA": [1.259, 1.233], "HSE06": [1.328, 1.292]}, "agreement": "The methods agree on the sign of the defect's binding energy to the wall, and span 20% of the largest value. The methods agree on the sign of the barrier of the step through the defect, as the mean of its two directions, less the clean wall's, and span 12% of the largest value. The methods agree on the sign of the highest climb to pass the defect, in the harder direction, less the clean wall's barrier, and span 11% of the largest value.", "as_the_wall_passes": {"states": ["defect deep in A", "wall 3.4 Å below the defect", "top of band 1", "wall 2.4 Å below the defect", "top of band 2", "wall 1.4 Å below the defect", "top of band 3", "wall 0.3 Å below the defect", "top of band 4", "wall 0.7 Å above the defect", "top of band 5", "wall 1.7 Å above the defect", "top of band 6", "wall 2.7 Å above the defect", "top of band 7", "wall 3.7 Å above the defect", "defect deep in B"], "energies_eV": {"r²SCAN+rVV10": [0.0, -0.079, 0.982, 0.089, 1.166, -0.132, 0.885, -0.029, 0.778, -0.065, 1.202, 0.158, 1.166, 0.128, 1.041, -0.032, 0.0], "r²SCAN": [0.0, -0.079, 0.981, 0.087, 1.178, -0.121, 0.898, -0.017, 0.804, -0.053, 1.217, 0.157, 1.166, 0.127, 1.04, -0.033, 0.0], "PBEsol": [0.0, -0.062, 0.905, 0.08, 1.055, -0.145, 0.787, -0.056, 0.684, -0.089, 1.081, 0.139, 1.068, 0.112, 0.956, -0.026, 0.0], "LDA": [0.0, -0.064, 0.943, 0.084, 1.081, -0.152, 0.816, -0.061, 0.695, -0.094, 1.105, 0.144, 1.108, 0.116, 0.994, -0.026, 0.0], "HSE06": [0.0, -0.072, 0.967, 0.085, 1.158, -0.134, 0.871, -0.032, 0.781, -0.068, 1.194, 0.153, 1.15, 0.122, 1.024, -0.03, 0.0]}}, "in_r²SCAN+rVV10": {"clean_wall_energy_mJ_per_m2": 292, "single_domain": {"lattice_Å": {"a": 3.104, "c": 4.973}, "change_of_polarisation_as_the_wall_passes_by_Berry_phases_µC_per_cm2": 269.7}, "deep_in_A": {"Ca in place of Al": {"distances_to_the_nearest_counter_ions_Å": [2.19, 2.19, 2.19, 2.24, 2.96], "Bader_charge": 1.41}, "furthest_move_of_a_host_atom": "N, by 0.35 Å"}, "deep_in_B": {"Ca in place of Al": {"distances_to_the_nearest_counter_ions_Å": [2.19, 2.19, 2.19, 2.24, 2.96], "Bader_charge": 1.41}, "furthest_move_of_a_host_atom": "N, by 0.35 Å"}, "at_the_lowest_of_the_wall's_places": {"Ca in place of Al": {"distances_to_the_nearest_counter_ions_Å": [2.18, 2.18, 2.18, 2.35, 2.75], "Bader_charge": 1.41}, "furthest_move_of_a_host_atom": "N, by 0.37 Å"}}, "from_the_last_filled_level_to_the_first_empty_one_on_the_k-mesh_deep_in_A_deep_in_B_and_at_the_lowest_place_eV": {"about": "The charged sheet bends the bands across this cell, which can narrow these by 1 eV or more, and in a squat cell its images can widen them. So they're neither the crystal's gap nor a lone defect's level.", "r²SCAN+rVV10": [4.68, 4.68, 4.61], "HSE06": [5.5, 5.5, 5.43], "with_the_walls_and_no_defect": {"r²SCAN+rVV10": 5.59, "HSE06": 6.35}}, "structure_in_r²SCAN+rVV10": {"about": "The atoms within 3.9 Å of the defect at the lowest of the wall's places, in Å from it.", "atoms": ["Ca 0.000 0.000 0.000", "N -0.466 -1.361 1.637", "N -0.450 2.094 0.403", "N 0.242 -0.640 -2.073", "N 2.347 0.000 -0.050", "N -2.754 0.038 0.051", "Al 2.080 -0.582 -1.800", "Al -2.285 -1.194 1.441", "Al -2.273 1.862 0.365", "Al 0.229 -2.950 1.081", "Al 0.237 2.390 2.066", "Al 0.230 -0.608 3.127", "Al -0.417 -2.304 -2.175", "Al 0.235 3.038 -0.989", "Al -0.426 0.621 -3.166", "Al 2.743 -1.148 1.334", "Al 2.749 1.759 0.313", "Al -2.896 -0.562 -1.751", "N -0.310 -3.421 -0.674", "N -0.350 1.177 3.416", "N 0.140 2.370 -2.784", "N 2.134 -2.915 1.030", "N 2.139 -0.575 3.062", "N 2.145 2.357 2.033", "N 2.159 2.966 -1.007"]}, "run_times": ["r²SCAN+rVV10 relaxation of the unit cell in our DFT code, with starts or steps proposed by the learned potential PET-MAD, and its Berry phases (4 atoms): 26 s on 8 vCPUs (AMD EPYC).", "r²SCAN+rVV10 relaxations and elastic bands of a clean wall in our DFT code, with starts or steps proposed by the learned potential PET-MAD (108 atoms): 710 s on 8 vCPUs (AMD EPYC).", "r²SCAN+rVV10 single points in our DFT code, with a search for lower electronic states, 2 runs (108 to 216 atoms): 142 to 404 s each on 8 vCPUs (AMD EPYC).", "r²SCAN+rVV10 relaxations and elastic bands of the clean wall in the defect's cell, in our DFT code, with starts or steps proposed by the learned potential PET-MAD (216 atoms): 2,170 s on 16 vCPUs (AMD EPYC).", "r²SCAN+rVV10 relaxations of the defect with the wall at one place, in our DFT code, with starts or steps proposed by the learned potential PET-MAD, 10 runs (216 atoms): 123 to 228 s each on 16 vCPUs (AMD EPYC).", "r²SCAN+rVV10 relaxations in our DFT code, where the defect's forms at the wall's places differed, from each other's: 10 s on 16 vCPUs (AMD EPYC).", "r²SCAN+rVV10 elastic bands of one step of the wall, in our DFT code, with starts or steps proposed by the learned potential PET-MAD, 7 runs (216 atoms): 850 to 1,632 s each on 16 vCPUs (AMD EPYC, Intel Xeon).", "r²SCAN relaxation of the unit cell in our DFT code, with starts or steps proposed by the learned potential PET-MAD, and its Berry phases (4 atoms): 22 s on 8 vCPUs (AMD EPYC).", "r²SCAN single points in our DFT code, with a search for lower electronic states (216 atoms): 356 s on 8 vCPUs (AMD EPYC).", "PBEsol relaxation of the unit cell in our DFT code, with starts or steps proposed by the learned potential PET-MAD, and its Berry phases (4 atoms): 20 s on 8 vCPUs (AMD EPYC).", "PBEsol single points in our DFT code, with a search for lower electronic states (216 atoms): 223 s on 8 vCPUs (AMD EPYC).", "LDA relaxation of the unit cell in our DFT code, with starts or steps proposed by the learned potential PET-MAD, and its Berry phases (4 atoms): 17 s on 8 vCPUs (AMD EPYC).", "LDA single points in our DFT code, with a search for lower electronic states (216 atoms): 212 s on 8 vCPUs (AMD EPYC).", "HSE06 relaxation of the unit cell in our DFT code, with starts or steps proposed by the learned potential PET-MAD (4 atoms): 19 s on 8 vCPUs (AMD EPYC).", "HSE06 single points in our DFT code, with a search for lower electronic states, 2 runs (216 atoms): 95 to 168 s each on one H200.", "r²SCAN+rVV10 single points in our DFT code, with a search for lower electronic states (216 atoms): 566 s on 16 vCPUs (AMD EPYC).", "r²SCAN single points in our DFT code, with a search for lower electronic states (216 atoms): 569 s on 16 vCPUs (AMD EPYC).", "PBEsol single points in our DFT code, with a search for lower electronic states (216 atoms): 299 s on 16 vCPUs (AMD EPYC).", "LDA single points in our DFT code, with a search for lower electronic states (216 atoms): 382 s on 16 vCPUs (AMD EPYC)."]}